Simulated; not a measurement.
{"formula": "Ti6MoBi2", "space_group": "P-62m", "property": "electric field gradients and quadrupole couplings", "method": {"name": "r²SCAN", "program": "dft", "known_error": "In our tests on 74 crystals, none a known magnet or with a U, 83 quadrupole couplings lay typically 10% from the measured ones, but small ones can be far off, and in four salts with nearly degenerate d orbitals Fe's Mössbauer splittings were mostly 1.6 to 3 times too large."}, "notes": ["The gradients are for atoms at rest. Vzz is the tensor's principal value of largest size. A coupling is the size of eQVzz/h, for the isotope's tabulated quadrupole moment Q (Stone, IAEA, INDC(NDS)-0833, 2021, and for Bi arXiv:2503.19488). A site's number counts its element's sites in the structure's order. The gradients are calculated with harder PAW data than usual, which can change the gradients at elements other than Bi by about a tenth.", "Spin–orbit coupling is left out, which can move the gradients at and beside Bi. In our tests it moved some heavy elements' by next to nothing, and Bi's in Bi₂Se₃ by over half.", "The gradients are those of the magnetic state, whose order, uneven filling of the orbitals or slight distortion can give a site a gradient or an asymmetry that the structure's symmetry forbids. Where it makes a site's atoms differ, the largest is given. An NQR line leaves out the hyperfine field of that order, which would split it."], "caution": "Some of these results are doubtful; see the notes after them.", "values": {"sites": {"Ti1": {"Vzz_1e21_V_per_m2": -3.05, "asymmetry": 0.74, "isotope": "49Ti", "quadrupole_coupling_size_MHz": 18.2, "highest_NQR_line_MHz": 3.67}, "Ti2": {"Vzz_1e21_V_per_m2": -0.76, "asymmetry": 0.16, "isotope": "49Ti", "quadrupole_coupling_size_MHz": 4.51, "highest_NQR_line_MHz": 0.965}, "Mo": {"Vzz_1e21_V_per_m2": 6.37, "asymmetry": 0.0, "isotope": "95Mo", "quadrupole_coupling_size_MHz": 3.39, "highest_NQR_line_MHz": 1.02}, "Bi": {"Vzz_1e21_V_per_m2": 15.1, "asymmetry": 0.0, "Vzz_axis": "along c", "isotope": "209Bi", "quadrupole_coupling_size_MHz": 154, "highest_NQR_line_MHz": 25.7}}}, "structure": {"cell": {"a": 7.522, "c": 3.513}, "sites": [["Ti", "3f", 0.3805, 0, 0], ["Ti", "3g", 0.7552, 0, 0.5], ["Mo", "1a", 0, 0, 0], ["Bi", "2d", "1/3", "2/3", 0.5]], "relaxed_in": "r²SCAN", "starting_structure": "a calculated one from the Alexandria database"}, "ground_state": {"method": "r²SCAN", "program": "dft", "energy_above_hull_meV_per_atom": 109, "magnetic_order": "antiferromagnetic"}, "notes_on_the_results": {"notes": ["By Löwdin's projections, Bi's p orbital along the axis of Vzz holds 1.23 electrons, and the two across it 1.33 each on average. These counts move charge from anions to cations, so they compare only between sites with like neighbours, and to about 0.03 electron. In our tests an imbalance of under 0.2 electron followed the gradient poorly.", "At Ti1, Ti2 and Mo, a coarser mesh of k-points may change the gradient by up to a quarter, or by 0.04 × 10²¹ V/m² where it is small.", "The remaining notes are on the crystal's structure and ground state.", "Only some starts reach its moments, and DFT often gives such a metal moments that the real one lacks, so this one's may not be real."]}, "run_times": {"this_property": ["r²SCAN single point with electric field gradients, 2 runs (18 atoms, spin-polarised, 800 eV cutoff): 3.4 min (7×7×7 k-mesh) and 6.3 min (9×9×9 k-mesh) on 16 vCPUs (Intel Xeon).", "r²SCAN single point (18 atoms, 7×7×7 k-mesh, spin-polarised): 72 s on 16 vCPUs (Intel Xeon).", "Together these used 2.9 vCPU-hours."]}}